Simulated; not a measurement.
{"material": "amorphous B₇₉H₁₄C₇ at 1.928 g/cm³", "family": "covalent amorphous films", "design": {"base": "B", "second": "H", "second_percent": 14, "third": "C", "third_percent": 7, "fourth": null, "fourth_percent": 0, "packing": 82}, "nominal_atomic_percent": {"B": 79.0, "C": 7.0, "H": 14.0}, "method": "Learned potentials (NEPs) cooled 6 melts of about 113 atoms (starting temperature 2100 to 2400 K) at 4.6 to 77 K/ps, at the design's density. Of several coolings of each, the amorphous one of lowest energy was annealed by the learned potential PET-MAD. The amorphous ones were 6 from NEP89. r²SCAN+rVV10 then relaxed each glass's atoms at 0 K. Springs hindered gas molecules from forming while it was hot, and where there is Si they also hinder any O from bonding to C or H. The density is an input. So fast a quench leaves far more dangling bonds than a real film has, and the composition may really crystallise or unmix. VASP then calculated the cells in r²SCAN+rVV10 at one k-point, without spin. A cell counts as relaxed if no force is over 0.15 eV/Å. A learned potential proposes how the ions follow a strain or a field, and directions in which it slides are pinned. That can leave one cell's modulus a fifth too high. The moduli are Voigt's averages, an upper bound. Neighbours are counted within 0.4 Å of the sum of their covalent radii but not across four-membered rings, and their means are over the atoms other than hydrogen. The mean bond length averages each kind of bond's median, and leaves out bonds to hydrogen. The formation energy is from the elements' crystals and molecules, whose runs had their own cutoff and k-meshes, with no correction. The electrons' responses are plain r²SCAN's. The spectrum is of independent electrons on a finer mesh, with the empty bands raised by HSE06's shift. The index is at 633 nm, from ε∞ in a finite field, with that spectrum's dispersion. A defect's absorption can pull a cell's index below √ε∞.", "check_against_measurements": {"summary": "Against measurements on deposited films, at their measured densities, this method's mean error, and its root-mean-square error in a change, were: Young's modulus 15% high and 31% (9 cases, and 4 with no value); index 31% high and 76% (10 cases, and 7 with no value); dielectric constant κ 4% low and 23% (13 cases, and 1 with no value). Over amorphous materials of all sorts, they were 1% high and 2% for 50 bond lengths, and 1% high and 13% for 53 coordination numbers. The index did no better than predicting no change. No formation energy or thermal conductivity was compared.", "properties": {"Young's modulus": {"bar": "missed, with an error in a change of 31%, against a bar of 22% and 143% for predicting no change", "least_change_taken_as_resolved": "37%"}, "dielectric constant κ": {"bar": "missed, with an error in a change of 23%, against a bar of 15% and 40% for predicting no change", "least_change_taken_as_resolved": "27%"}, "mean bond length": {"bar": "missed, with an error in a change of 2.7% among films, against a bar of 2% and 22% for predicting no change", "least_change_taken_as_resolved": "4%"}, "mean coordination number": {"bar": "missed, with an error in a change of 13% (15% among films), against a bar of 10% and 69% for predicting no change", "least_change_taken_as_resolved": "17%"}}, "failed": {"refractive index": "an error in a change of 76%, against a bar of 3.5% and 18% for predicting no change"}}, "density_g_per_cm3": {"mean": 1.928, "standard_error": 0.0, "cells": 6}, "youngs_modulus_gpa": {"mean": 222.138, "standard_error": 5.524, "cells": 5}, "mean_coordination": {"mean": 5.711, "standard_error": 0.029, "cells": 6}, "mean_bond_length_angstrom": {"mean": 1.771, "standard_error": 0.004, "cells": 6}, "formation_energy_ev_per_atom": {"mean": 0.185, "standard_error": 0.009, "cells": 6}, "pressure_gpa": {"mean": -2.356, "standard_error": 1.208, "cells": 6}, "reuss_lower_bound_on_youngs_modulus_gpa": 204.1, "neighbours": {"B": {"B": {"number": 5.331, "median_distance_angstrom": 1.792}, "C": {"number": 0.335, "median_distance_angstrom": 1.613}, "H": {"number": 0.172, "median_distance_angstrom": 1.194}}, "C": {"B": {"number": 3.809, "median_distance_angstrom": 1.613}, "C": {"number": 0.128, "median_distance_angstrom": 1.454}, "H": {"number": 0.34, "median_distance_angstrom": 1.096}}, "H": {"B": {"number": 0.968, "median_distance_angstrom": 1.194}, "C": {"number": 0.168, "median_distance_angstrom": 1.096}}}, "notes_on_the_results": {"remarks": ["Cell 1 gave no response to a field. Its ε∞ was very uneven or far too large, as a level in the gap can make it, and is left out.", "Cell 3 gave no response to a field. Its ε∞ was very uneven or far too large, as a level in the gap can make it, and is left out.", "Cell 4 gave no response to a field. Its Born charges missed their sum rule by over 0.1 e an atom, as a stalled run's can, and it is left out.", "Cell 5 gave no elastic constants. The learned potential, which proposes the ions' moves, kept sliding into other minima.", "HSE06's highest filled and lowest empty levels at Γ, which may be a defect's, lie 0.83, 1.44, 0.71, 0.99 eV apart in the cells. It puts the six levels on each side of the gap 0.56 eV further apart, on average, than r²SCAN does."]}, "run_times": ["melt and quenches on learned NEPs in LAMMPS, and an anneal on PET-MAD-S 1.6, 6 runs (110 to 114 atoms): 3,491 to 8,205 s each on 4 vCPUs (AMD EPYC, Intel Xeon).", "r²SCAN+rVV10 relaxation in VASP, 6 runs (110 to 114 atoms): 528 to 1,628 s each on 16 vCPUs (AMD EPYC, Intel Xeon).", "r²SCAN response to a field in VASP, 4 runs (110 to 114 atoms): 520 to 1,896 s each on 16 vCPUs (AMD EPYC, Intel Xeon).", "r²SCAN+rVV10 force constants in VASP, 3 runs (110 to 114 atoms): 447 to 524 s each on 16 vCPUs (AMD EPYC, Intel Xeon).", "r²SCAN+rVV10 elastic constants in VASP, 5 runs (110 to 114 atoms): 526 to 1,509 s each on 16 vCPUs (AMD EPYC, Intel Xeon).", "HSE06 levels in VASP, 4 runs (110 to 114 atoms): 58 to 161 s each on 16 vCPUs (AMD EPYC).", "r²SCAN optical spectrum in VASP, 4 runs (110 to 114 atoms): 211 to 456 s each on 16 vCPUs (AMD EPYC, Intel Xeon).", "a step, with no result: 3,295 s on 16 vCPUs (AMD EPYC).", "r²SCAN+rVV10 elastic constants in VASP, with no result: 338 s on 16 vCPUs (AMD EPYC)."]}